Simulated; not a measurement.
{"formula": "AgCu2TeS", "space_group": "P2_1/m", "property": "optical response and colour of a metal", "method": {"name": "r²SCAN", "program": "dft", "known_error": "In our tests on 21 metals, its reflectance near 633 nm missed the measured one by 4 percentage points in the median, but by 19 to 28 in copper, TiN and AuAl₂, and in an earlier test by 38 in VN."}, "notes": ["The spectrum is that of independent particles, without local fields or spin–orbit coupling. The free electrons' damping isn't calculated, but taken as 0.1 eV. The transitions between bands are smeared by 0.1 eV, and their lifetimes, which would smooth peaks and dips, are left out.", "A reflectance is a flat surface's at normal incidence, and the colour is that of its mirror reflection in daylight. They and ε are means over polarisations. The film is free-standing and has that mean ε, and the sunlight is AM1.5G. The sphere is far smaller than the wavelength, and a value for a range is a mean over photon energy. The dip is the lowest clear local minimum from 390 to 750 nm, and its place is only rough.", "r²SCAN puts the filled d bands of Ag and Cu too high, so any transitions from them begin too low, in a true metal by some tenths of an eV.", "The lowest plasmon is taken as the first energy at which ε₁ rises through zero with an ε₂ under 2, or under 5 if that zero is sharp. The strongest peak of energy loss can lie far higher."], "values": {"unscreened_plasma_energy_of_free_electrons_eV": 2.78, "least_unscreened_plasma_energy_over_polarisations_eV": 1.88, "polarisation_of_plasmon_and_onset": "in the direction in which the crystal conducts best", "lowest_plasmon_eV": 1.74, "interband_onset_eV": null, "width_of_clear_window_above_plasmon_eV": 0.0, "reflectance_percent": {"450 nm": 26, "550 nm": 23, "633 nm": 13, "650 nm": 11}, "permittivity_at_633_nm": {"ε1": 4.2, "ε2": 1.3}, "dip_in_reflectance": {"wavelength_nm": 680, "reflectance_percent": 8}, "interband_ε2": {"0.5 eV": 42, "0.75 eV": 21, "1 eV": 12, "1.25 eV": 7.7, "1.5 eV": 4.0, "2 eV": 1.3, "3 eV": 5.0, "5 eV": 7.9}, "colour_CIELAB": {"L*": 54, "a*": -9, "b*": -7, "C*": 12}, "sunlight_absorbed_by_an_opaque_piece_percent": 61, "daylight_through_a_10_nm_film_percent": 69, "width_of_hyperbolic_range_eV": 0.0, "absorption_of_a_small_sphere_in_water_um2_per_um3": {"400 to 700 nm": 8.5, "700 to 1350 nm": 20}, "mean_interband_ε2_from_800_to_2500_nm": 15}, "structure": {"cell": {"a": 6.098, "b": 3.982, "c": 7.896, "beta": 91.88}, "sites": [["Ag", "2e", 0.1434, 0.25, 0.3661], ["Cu", "2e", 0.4934, 0.25, 0.6232], ["Cu", "2e", 0.5001, 0.25, 0.1427], ["Te", "2e", 0.7765, 0.25, 0.8975], ["S", "2e", 0.7246, 0.25, 0.3821]], "relaxed_in": "r²SCAN", "starting_structure": "a calculated one from the Alexandria database"}, "ground_state": {"method": "r²SCAN", "program": "dft", "energy_above_hull_meV_per_atom": 65, "magnetic_order": "none"}, "notes_on_the_results": {"notes": ["The free electrons' plasma energy is 2.78 eV (3.3 along b, 3.0 at 7° from c and 1.9 nearly perpendicular to the bc plane). The plasmon is given for light polarised in the direction in which the crystal conducts best. With the transitions between bands, the lowest plasmon lies at 1.74 eV, where that polarisation's ε₁ rises through zero and ε₂, with the free electrons' part, is 2.0. With such a loss a zero counts only if its width is under a fifth of its energy, and this one's width is 0.25 eV, which depends on the assumed damping.", "Up to 8 eV, the mean ε₂ of the transitions between bands has a local peak of 8.6 at 4.5 eV. For light polarised in the direction in which the crystal conducts best, the ε₂ of the transitions between bands is already over 1 at 0.3 eV, the lowest energy that is looked at, so no onset is given. It is over 1 at the plasmon, so no clear window, in which it would stay under 1, opens there.", "At 633 nm, depending on the polarisation, the reflectance runs from 12 to 15%, a contrast of 3 points.", "Between 0.5 and 5 eV, a small sphere of it in water absorbs with its most prominent peak at 1.55 eV, where its cross-section for each volume is 38 μm² per μm³ and ε is −2.6 + 3.4i for the polarisation that absorbs most. The sphere's plasmon needs ε₁ near −3.5 and a small ε₂.", "From 6.78 eV to 7.33 eV, ε₁ is negative for one polarisation and positive for another, and that is the widest of several such stretches. But to count as hyperbolic it has to be larger in size than ε₂ in both, and no such range is 0.05 eV wide. Within that stretch it comes nearest at 6.93 eV, where ε is −0.43 + 7.4i at 3° from c and 0.40 + 7.0i nearly perpendicular to the bc plane."]}, "run_times": {"this_property": ["r²SCAN single point with independent-particle optics (10 atoms, 320 k-points, 160-point k-mesh for the optics, 136 bands, k·p interpolation between the k-points): 35 s on 16 vCPUs (AMD EPYC)."]}}